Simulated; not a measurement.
{"formula": "Zr4C3", "space_group": "C2/m", "property": "plasma frequency and Fermi velocity", "method": {"name": "r²SCAN", "program": "The DFT code and BoltzTraP2 26.3.1", "known_error": "In our tests on 28 metals, its plasma frequencies missed the measured ones by 13% in the median and were mostly too high, most of all in the magnets Fe and FeSn, at 1.7 and 2.6 times the measured."}, "notes": ["BoltzTraP2 interpolated the bands from 516 irreducible k-points. The sums over the Fermi surface are at 300 K, without spin–orbit coupling. The plasma frequency is Drude's, unscreened. All electrons are taken to have one mean free path λ, which isn't calculated. Correlations that make electrons heavier are left out."], "structure": {"cell": {"a": 12.284, "b": 3.345, "c": 5.713, "beta": 117.31}, "sites": [["Zr", "4i", 0.1315, 0, 0.4598], ["Zr", "4i", 0.3724, 0, 0.0298], ["C", "2a", 0, 0, 0], ["C", "4i", 0.2597, 0, 0.2652]], "relaxed_in": "r²SCAN", "starting_structure": "a calculated one from the Alexandria database"}, "values": {"plasma_frequency_eV": 3.18, "rms_fermi_velocity_1e5_m_per_s": 4.3, "resistivity_times_mean_free_path_1e-16_ohm_m2": 21.9, "lowest_plasma_frequency_eV": 2.76, "highest_plasma_frequency_eV": 3.69, "resistivity_times_mean_free_path_along_best_axis_1e-16_ohm_m2": 16.8, "resistivity_times_mean_free_path_along_worst_axis_1e-16_ohm_m2": 29.0}, "ground_state": {"method": "r²SCAN", "program": "dft", "energy_above_hull_meV_per_atom": 116, "magnetic_order": "none"}, "notes_on_the_results": {"notes": ["The plasma frequency is 3.69 eV at 9° from a, 3.03 along b and 2.76 at 9° from the normal to the ab plane, with a root mean square of 3.18.", "The resistivity times λ is 16.8 × 10⁻¹⁶ Ω m² at 4° from a, 23.4 along b and 29.0 at 4° from the normal to the ab plane, with a harmonic mean of 21.9."]}, "run_times": {"this_property": ["r²SCAN single point with band energies, 3 runs (7 atoms, 432 k-points): from 6 s (bands at 214 k-points) to 8 s (bands at 320 k-points) on 16 vCPUs (AMD EPYC), summing to 22 s.", "BoltzTraP2, band interpolation and Boltzmann transport, 2 runs (7 atoms, 3 bands): 4 s (214 irreducible k-points) and 5 s (516 irreducible k-points) on 4 vCPUs (AMD EPYC).", "Together these used 6.5 vCPU-minutes."]}}